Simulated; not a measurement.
{"material": "amorphous Ca₀.₇Ti₀.₃O₁.₃ on GaN", "family": "amorphous insulators on GaN and silicon carbide", "design": {"channel": "GaN", "host": "Ca", "guest": "Ti", "share": 0.3, "nitrogen": 0}, "what": "one cell of amorphous Ca₀.₇Ti₀.₃O₁.₃", "formula": "Ca33Ti14O61", "method": "Quenched from the melt with the learned potential PET-MAD, which also gave the vibrations, and relaxed with its cell in r²SCAN (our DFT code). The gap with vibrations is from one snapshot, so its difference from the gap at rest is noisy. A gap is at Γ. It passes over one filled level for every 20 anions, and up to as many empty ones that are spread over fewer than ten atoms. The optical permittivity is from r²SCAN in VASP.", "check_against_measurements": {"summary": "Barriers for holes were compared with 18 photoemission values from three groups, mostly of simple oxides on GaN. A change of insulator within one group's values was 0.63 eV off, against 1.03 eV for predicting no change, but among the metal oxides alone it was hardly better than predicting no change. Barriers for electrons failed the same check (1.6 eV off, no better than no change), and oxynitrides, the interface's own dipole and the other properties are unchecked.", "properties": {"barrier for holes": {"bar": "missed, with an error in a change of 0.63 eV, where 0.5 was allowed and predicting no change gives 1.03", "least_change_taken_as_resolved": "0.65 eV"}}, "failed": {"barrier for electrons": "an error in a change of 1.63 eV, against a bar of 0.50 and 1.60 for predicting no change"}}, "known_limit": "Against 12 measured cases on GaN and SiC, ten of this method's conduction edges were within about 0.8 eV, as often high as low. MgO's was about 3 eV too low, and that of an oxide of Al and Ti 1.5 eV too high. So a change in the barrier for electrons between insulators was no better than predicting none.", "caveats": ["By our own rule, a cell is partly crystallised if its cations' strongest Bragg peak is over half a perfect crystal's. Glassy ones have 0.15 to 0.4 of it, and some lie between.", "The hybrid's gaps of these glasses can miss those of real films by about 2 eV either way. Silica's is 9.9 eV against a measured 8.9 (Afanas'ev and Stesmans, 2000), and MgO's barriers on GaN are 2.3 eV for holes and 0.1 for electrons, against a measured 1.2 and 2.8 (Supardan and colleagues, 2019)."], "quench_ps": 13.8, "partly_crystallised": false, "density_g_cm3": 2.88, "optical_permittivity_zz": 3.235, "gap_ev": {"r2scan": 3.681, "hse06": 4.65, "dielectric_dependent_pbe0": 5.949, "dielectric_dependent_pbe0_with_vibrations": 5.875}, "cations": {"Ca": {"anions_around": 5.364, "median_bond_angstrom": 2.342}, "Ti": {"anions_around": 4.857, "median_bond_angstrom": 1.853}}, "largest_force_left_ev_angstrom": 0.023, "structure_from_learned_potential": {"lattice_angstrom": [[12.027, 0.0, 0.0], [0.0, 12.027, 0.0], [0.0, 0.0, 12.027]], "sites_fractional": [["O", 0.5234, 0.9965, 0.4281], ["O", 0.1255, 0.6862, 0.1629], ["Ca", 0.1892, 0.9754, 0.6094], ["O", 0.3061, 0.8308, 0.6635], ["O", 0.7466, 0.1636, 0.712], ["Ti", 0.5907, 0.867, 0.3655], ["O", 0.1883, 0.4532, 0.2648], ["Ti", 0.4594, 0.4119, 0.4144], ["O", 0.2025, 0.1809, 0.3905], ["Ca", 0.5936, 0.3757, 0.8531], ["O", 0.1619, 0.0301, 0.9428], ["Ca", 0.5212, 0.6277, 0.2772], ["O", 0.9849, 0.4785, 0.9995], ["Ti", 0.2831, 0.6898, 0.7249], ["O", 0.1094, 0.375, 0.706], ["Ti", 0.6425, 0.6778, 0.9706], ["O", 0.8807, 0.3821, 0.645], ["Ti", 0.6913, 0.8049, 0.5825], ["Ca", 0.0173, 0.0139, 0.0769], ["O", 0.7736, 0.6827, 0.6053], ["O", 0.7272, 0.1482, 0.204], ["O", 0.697, 0.3241, 0.0039], ["Ti", 0.7638, 0.0301, 0.1171], ["Ca", 0.5506, 0.5722, 0.6056], ["Ca", 0.1099, 0.4038, 0.8955], ["Ca", 0.6913, 0.0354, 0.8316], ["O", 0.4162, 0.5636, 0.4342], ["O", 0.2571, 0.2248, 0.8193], ["Ti", 0.3136, 0.2238, 0.4861], ["O", 0.7276, 0.9086, 0.4731], ["Ca", 0.7057, 0.3221, 0.5973], ["Ca", 0.4948, 0.8443, 0.7477], ["Ti", 0.1194, 0.0563, 0.3279], ["Ca", 0.1301, 0.2864, 0.2281], ["Ca", 0.926, 0.2136, 0.7162], ["O", 0.577, 0.4179, 0.4948], ["O", 0.7763, 0.6821, 0.9026], ["O", 0.2112, 0.9574, 0.4163], ["O", 0.646, 0.9122, 0.2346], ["Ca", 0.5115, 0.9052, 0.0914], ["O", 0.9815, 0.0964, 0.3676], ["O", 0.2325, 0.6944, 0.8684], ["Ca", 0.2936, 0.4064, 0.6965], ["Ca", 0.9541, 0.6564, 0.9522], ["O", 0.6536, 0.7262, 0.3719], ["O", 0.9514, 0.33, 0.2069], ["O", 0.2444, 0.2896, 0.0566], ["Ca", 0.648, 0.0607, 0.5746], ["Ca", 0.3413, 0.4409, 0.1643], ["O", 0.6823, 0.8949, 0.7022], ["Ca", 0.3961, 0.6058, 0.9386], ["O", 0.6519, 0.4642, 0.7096], ["O", 0.5086, 0.046, 0.7418], ["Ca", 0.8809, 0.2987, 0.0318], ["O", 0.7153, 0.1923, 0.4545], ["O", 0.6483, 0.0151, 0.0159], ["O", 0.9772, 0.5867, 0.7258], ["O", 0.0277, 0.521, 0.5022], ["Ca", 0.7925, 0.5651, 0.7524], ["Ca", 0.3733, 0.9903, 0.3123], ["O", 0.4629, 0.2908, 0.7371], ["Ti", 0.0082, 0.4647, 0.6405], ["O", 0.3211, 0.8957, 0.1054], ["O", 0.8622, 0.9217, 0.1792], ["Ti", 0.011, 0.7761, 0.1724], ["O", 0.0768, 0.0859, 0.7167], ["Ca", 0.5834, 0.1467, 0.3279], ["Ca", 0.7654, 0.751, 0.224], ["O", 0.5383, 0.7849, 0.9359], ["Ti", 0.4082, 0.1575, 0.7596], ["Ti", 0.1291, 0.141, 0.8437], ["O", 0.4634, 0.3575, 0.0273], ["O", 0.4466, 0.8101, 0.3201], ["Ca", 0.5673, 0.1886, 0.0583], ["O", 0.0181, 0.2326, 0.8908], ["Ca", 0.2947, 0.7383, 0.21], ["Ca", 0.9522, 0.6877, 0.5467], ["O", 0.4234, 0.1611, 0.9253], ["Ca", 0.0189, 0.5135, 0.1824], ["O", 0.6489, 0.6516, 0.123], ["Ca", 0.3014, 0.0852, 0.0709], ["O", 0.3968, 0.6108, 0.1291], ["O", 0.077, 0.9101, 0.2624], ["O", 0.0253, 0.8322, 0.0289], ["O", 0.8616, 0.0958, 0.0255], ["Ca", 0.8501, 0.2305, 0.3289], ["O", 0.3033, 0.4404, 0.8846], ["O", 0.1502, 0.1019, 0.1885], ["Ca", 0.372, 0.747, 0.4919], ["O", 0.3228, 0.1377, 0.614], ["O", 0.5054, 0.4294, 0.2685], ["O", 0.4365, 0.2405, 0.4038], ["O", 0.2143, 0.7183, 0.3921], ["Ti", 0.1082, 0.8225, 0.3991], ["O", 0.4267, 0.6491, 0.7462], ["O", 0.4592, 0.0884, 0.1793], ["Ca", 0.6118, 0.4563, 0.1003], ["O", 0.5801, 0.5475, 0.9343], ["O", 0.5445, 0.7681, 0.5742], ["Ca", 0.2057, 0.5276, 0.4383], ["O", 0.0584, 0.8471, 0.5378], ["O", 0.9086, 0.6693, 0.1435], ["O", 0.2403, 0.5868, 0.6261], ["Ca", 0.8803, 0.9396, 0.3671], ["O", 0.9664, 0.7611, 0.353], ["Ti", 0.345, 0.306, 0.9478], ["Ca", 0.2012, 0.8438, 0.9717], ["O", 0.3117, 0.3731, 0.5091]]}, "structure_after_r2scan": {"lattice_angstrom": [[12.325, -0.102, -0.095], [-0.102, 11.878, -0.167], [-0.095, -0.167, 11.696]], "sites_fractional": [["O", 0.5342, 0.0052, 0.4237], ["O", 0.1222, 0.7042, 0.1496], ["Ca", 0.1946, 0.9736, 0.6105], ["O", 0.3115, 0.8252, 0.6603], ["O", 0.7668, 0.1789, 0.7141], ["Ti", 0.5957, 0.876, 0.3591], ["O", 0.1892, 0.4627, 0.2576], ["Ti", 0.453, 0.411, 0.4162], ["O", 0.1915, 0.1942, 0.3929], ["Ca", 0.6028, 0.368, 0.8475], ["O", 0.1593, 0.0182, 0.9395], ["Ca", 0.5206, 0.6283, 0.2791], ["O", 0.9844, 0.4732, 0.9967], ["Ti", 0.2753, 0.686, 0.7232], ["O", 0.1032, 0.3778, 0.7184], ["Ti", 0.6413, 0.6671, 0.9729], ["O", 0.8912, 0.4071, 0.6508], ["Ti", 0.6918, 0.8062, 0.5775], ["Ca", 0.0089, 0.0212, 0.0648], ["O", 0.7825, 0.694, 0.5998], ["O", 0.7233, 0.1372, 0.2005], ["O", 0.6969, 0.315, 0.0052], ["Ti", 0.7552, 0.0138, 0.1156], ["Ca", 0.5433, 0.5661, 0.6141], ["Ca", 0.1173, 0.3894, 0.9138], ["Ca", 0.7449, 0.0432, 0.8422], ["O", 0.4172, 0.5662, 0.4405], ["O", 0.2487, 0.2215, 0.8199], ["Ti", 0.3062, 0.2283, 0.4874], ["O", 0.7303, 0.9158, 0.4688], ["Ca", 0.7246, 0.3339, 0.5902], ["Ca", 0.5133, 0.8673, 0.7577], ["Ti", 0.1169, 0.0606, 0.3269], ["Ca", 0.1291, 0.2898, 0.2244], ["Ca", 0.9461, 0.2344, 0.7083], ["O", 0.5689, 0.407, 0.4986], ["O", 0.7702, 0.6706, 0.9034], ["O", 0.2132, 0.9631, 0.4116], ["O", 0.649, 0.9004, 0.2201], ["Ca", 0.5048, 0.8971, 0.089], ["O", 0.9822, 0.1013, 0.3679], ["O", 0.2447, 0.7017, 0.8722], ["Ca", 0.2888, 0.4213, 0.7082], ["Ca", 0.9492, 0.6508, 0.9434], ["O", 0.6484, 0.7321, 0.3867], ["O", 0.9531, 0.3289, 0.2032], ["O", 0.2498, 0.2816, 0.058], ["Ca", 0.6606, 0.0695, 0.5787], ["Ca", 0.3404, 0.4392, 0.157], ["O", 0.6926, 0.9066, 0.7005], ["Ca", 0.3997, 0.608, 0.9361], ["O", 0.658, 0.465, 0.7078], ["O", 0.5153, 0.0625, 0.7243], ["Ca", 0.878, 0.2996, 0.0252], ["O", 0.7216, 0.2009, 0.4496], ["O", 0.6447, 0.9997, 0.0042], ["O", 0.9793, 0.611, 0.7344], ["O", 0.0272, 0.527, 0.5005], ["Ca", 0.799, 0.5679, 0.7397], ["Ca", 0.3773, 0.9929, 0.3124], ["O", 0.4442, 0.3012, 0.7636], ["Ti", 0.0231, 0.4873, 0.6502], ["O", 0.3184, 0.8939, 0.1151], ["O", 0.86, 0.9149, 0.1834], ["Ti", 0.9999, 0.7831, 0.1657], ["O", 0.0751, 0.0845, 0.7078], ["Ca", 0.5814, 0.1632, 0.3274], ["Ca", 0.7688, 0.7411, 0.2359], ["O", 0.5357, 0.77, 0.9326], ["Ti", 0.4062, 0.1555, 0.7563], ["Ti", 0.128, 0.1319, 0.8431], ["O", 0.4675, 0.3408, 0.0274], ["O", 0.4519, 0.8142, 0.3184], ["Ca", 0.5653, 0.1728, 0.045], ["O", 0.0195, 0.2191, 0.901], ["Ca", 0.2922, 0.7324, 0.213], ["Ca", 0.9563, 0.6974, 0.5464], ["O", 0.411, 0.1393, 0.9199], ["Ca", 0.0182, 0.5185, 0.1835], ["O", 0.6505, 0.6414, 0.1295], ["Ca", 0.2988, 0.0814, 0.0704], ["O", 0.3985, 0.6113, 0.1308], ["O", 0.0687, 0.9136, 0.263], ["O", 0.0078, 0.8355, 0.0186], ["O", 0.8474, 0.0789, 0.0117], ["Ca", 0.852, 0.2258, 0.321], ["O", 0.2996, 0.4411, 0.9047], ["O", 0.1455, 0.1029, 0.1842], ["Ca", 0.3862, 0.7539, 0.4934], ["O", 0.3193, 0.1349, 0.6112], ["O", 0.501, 0.4271, 0.2688], ["O", 0.4219, 0.2372, 0.3971], ["O", 0.2189, 0.7224, 0.3977], ["Ti", 0.1111, 0.824, 0.3948], ["O", 0.3988, 0.6048, 0.7301], ["O", 0.4636, 0.0837, 0.1756], ["Ca", 0.6084, 0.4456, 0.1031], ["O", 0.5743, 0.5365, 0.9358], ["O", 0.5486, 0.7626, 0.5967], ["Ca", 0.2029, 0.5313, 0.441], ["O", 0.0593, 0.8585, 0.5335], ["O", 0.906, 0.6657, 0.1415], ["O", 0.1948, 0.5825, 0.6419], ["Ca", 0.8908, 0.94, 0.3779], ["O", 0.9693, 0.7572, 0.3519], ["Ti", 0.3477, 0.2999, 0.943], ["Ca", 0.188, 0.8337, 0.9885], ["O", 0.3113, 0.3793, 0.5162]]}, "run_times": ["r²SCAN and HSE06 on the channel's crystal in our DFT code (4 atoms): 11 s on 16 vCPUs (Intel Xeon).", "melt, quench and vibrations of the glass with PET-MAD, 6 runs (108 atoms): 2,183 to 3,921 s each on 4 vCPUs (AMD EPYC).", "r²SCAN relaxation of the glass in our DFT code, 6 runs (108 atoms): 169 to 1,045 s each on 16 vCPUs (Intel Xeon).", "levels of the glass in our DFT code, once with HSE06 and twice with dielectric-dependent PBE0, 6 runs (108 atoms): 362 to 1,057 s each on 16 vCPUs (AMD EPYC, Intel Xeon).", "melt and quench of the insulator on the channel with PET-MAD, 10 runs (292 atoms): 679 to 2,057 s each on 16 vCPUs (AMD EPYC, Intel Xeon).", "r²SCAN relaxation of the stack in our DFT code, 10 runs (382 atoms): 493 to 1,158 s each on 16 vCPUs (AMD EPYC, Intel Xeon)."]}